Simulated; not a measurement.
{"formula": "FrBa2Nb3O10", "space_group": "P4/mmm", "property": "spin–orbit splittings at the band edges", "method": {"name": "r²SCAN with spin–orbit coupling", "program": "dft", "known_error": "In our tests on 11 semiconductors with no atom heavier than tellurium, r²SCAN's split-off energies were typically 5% under the measured ones (in Carrier and Wei, arXiv:cond-mat/0403409), while its gaps are usually too narrow, and its spin splittings have had only one test against measurement (Sakano et al., arXiv:1205.3005)."}, "notes": ["The bands, and so the gap, were made self-consistent with spin–orbit coupling, with no atom moved.", "The crystal has an inversion, which with time reversal keeps every level twofold, so no band's spins are split.", "Coordinates of k are in the reciprocal axes of the conventional cell.", "The remaining notes are on the crystal's structure and ground state.", "Nearly all the compounds of Fr from which the hull is built are copies of like elements' compounds, so a missing competing phase is likelier than usual.", "The gap in r²SCAN is typically 20 to 30% too narrow, by our tests."], "values": {"r²SCAN_gap_without_the_coupling_eV": 1.87, "r²SCAN_gap_with_the_coupling_eV": 1.87, "valence_top_at": "near k = (0.5, 0.5, 0.49)", "conduction_bottom_at": "near k = (0, 0, 0.46)", "valence_spin_splitting_meV": 0, "valence_spin_splitting_coefficient_α_eV_Å": 0, "conduction_spin_splitting_meV": 0, "conduction_spin_splitting_coefficient_α_eV_Å": 0}, "structure": {"cell": {"a": 3.982, "c": 15.875}, "sites": [["Fr", "1a", 0, 0, 0], ["Ba", "2g", 0, 0, 0.3578], ["Nb", "1d", 0.5, 0.5, 0.5], ["Nb", "2h", 0.5, 0.5, 0.2126], ["O", "2e", 0, 0.5, 0.5], ["O", "2h", 0.5, 0.5, 0.1022], ["O", "2h", 0.5, 0.5, 0.3763], ["O", "4i", 0, 0.5, 0.237]], "relaxed_in": "r²SCAN", "starting_structure": "a guess, made by putting other elements into another crystal's structure, with its cell estimated from like compounds, by learned potentials and a fit to DFT's volumes"}, "ground_state": {"method": "r²SCAN", "program": "dft", "energy_above_hull_meV_per_atom": 0, "magnetic_order": "none"}, "notes_on_the_results": {"notes": ["Without the coupling, neither edge is a threefold level that lies clear of the other bands, so no split-off energy is given."]}, "run_times": {"this_property": ["r²SCAN+SOC single point with band energies (16 atoms, 32 k-points, with a search for the band edges over many further k-points): 3.0 min on 16 vCPUs (AMD EPYC)."]}}